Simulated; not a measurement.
{"formula": "Cu2FeGeTe4", "space_group": "I-42m", "property": "band gap", "method": {"name": "HSE06, without phonons or spin–orbit coupling", "program": "dft", "known_error": "In our tests on 44 magnetic insulators of 3d metals, HSE06 missed the measured gap, mostly an edge of absorption, by 0.7 eV on average, and was usually too wide."}, "notes": ["Whether the gap is direct is judged in the zone of the magnetic cell, which is twice as large as the crystal's primitive cell and folds its bands.", "HSE06 can open a false gap in a magnetic chalcogenide, pnictide or intermetallic compound of V, Cr, Fe, Co or Ni that is really a metal, or make a real gap far too wide: in one of our tests three times the measured one.", "HSE06 with spin–orbit coupling isn't set up here for magnets.", "Spin–orbit coupling, which is left out, may change this gap.", "The remaining notes are on the crystal's structure and ground state.", "r²SCAN+rVV10 can choose the wrong magnetic order, or give one to a crystal that really has none."], "caution": "The crystal's structure or ground state is in some doubt; see the notes after the results.", "structure": {"cell": {"a": 6.002, "c": 11.783}, "sites": [["Cu", "4d", 0, 0.5, 0.25], ["Fe", "2a", 0, 0, 0], ["Ge", "2b", 0, 0, 0.5], ["Te", "8i", 0.2468, 0.2468, 0.1311]], "relaxed_in": "r²SCAN+rVV10", "starting_structure": "a calculated one from the Alexandria database"}, "values": {"band_gap_eV": 0.63, "gap_type": "indirect", "least_direct_gap_eV": 1.15, "band_gap_with_spin_orbit_eV": null}, "ground_state": {"method": "r²SCAN+rVV10", "program": "dft", "energy_above_hull_meV_per_atom": 39, "band_gap_eV": 0.13, "band_gap_with_spin_orbit_eV": 0.08, "magnetic_order": "antiferromagnetic"}, "notes_on_the_results": {"notes": ["The remaining notes are on the crystal's structure and ground state.", "Calculated moments can open a gap as narrow as this crystal's in one that is really a metal, as r²SCAN's do in TaSe₂, though a real gap may also be wider."]}, "run_times": {"this_property": ["HSE06 single point with band energies, 2 runs (16 atoms, 25 k-points, bands at 9 k-points, spin-polarised): 2.4 to 2.7 min each on 16 vCPUs (AMD EPYC).", "PBEsol+U single point, 2 runs (16 atoms, 9 k-points, spin-polarised): 14 to 15 s each on 4 vCPUs (AMD EPYC).", "PBEsol+U search for the lowest filling of the orbitals (16 atoms, 9 k-points, spin-polarised, light settings): 75 s on 4 vCPUs (AMD EPYC).", "Together these used 88 vCPU-minutes."]}}